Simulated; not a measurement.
{"material": "amorphous SiO₂/largely crystalline HfO₂ with an oxide layer of 50% Ta and 50% W, at 3.6×10¹⁴ cations/cm²", "family": "thinner and thicker dipole layers between amorphous silica and largely crystalline hafnia", "design": {"dopant": "W", "codopant": "Ta", "share": 50, "cations": 4}, "added_cations_1e14_per_cm2": {"Ta": 1.81, "W": 1.81}, "method": "Learned potentials made this structure. NEP89 quenched the two films, and PET-MAD relaxed them, and then, with every mass set to 25 u, melted the middle of the stack at 5000 K, held it at 3200 K for 4.5 ps, cooled it to 1400 K in 9 ps and then to 100 K, and relaxed it. r²SCAN at 500 eV (PAW, Γ point, dipole correction) then relaxed it for up to 12 steps, towards 0.12 eV/Å. Atoms tagged 0 stayed where the potentials put them, and those tagged 2 moved as one body. The undoped stacks' and crystalline oxides' values were calculated beforehand in the DFT code, with the same PAW files. A threshold shift is the vacuum step of a blank, which is the same stack with a layer of HfO₂, less this stack's. The blank's layer has as many cations as this one. What HSE06 adds to the blank is taken from a blank with eight. No cell was tested for whether bonds still join the silica to the hafnia.", "check_against_measurements": "At this dose the method failed its check. With La, Al and Y, mean shifts from the blank were 0.165 V off, where predicting no shift gives 0.166, though the three came out in the measured order. From the stack with no layer, which wasn't the check's zero, they were 0.05 V off. The measured values were interpolated or scaled from other doses, and the other elements and quantities are unchecked at this one. Measured with Ta alone, in other stacks: about +0.1 V from a cap of unknown dose (Sato et al., VLSI Symposium 2008). No measured shift was compared for W.", "limits": "There is no silicon channel, gate metal or fixed charge, and the layer was put at the interface by hand. The potentials have no explicit long-range electrostatics. PET-MAD's energies favour large dipoles more than r²SCAN's do, so it probably exaggerates differences between layers. The slab's free faces can set its gap. The melt's height is fixed by an assumed volume for each oxide, which the added thickness mostly repeats.", "note": "This is one small glass. Its step scatters from glass to glass by 0.6 to 1.2 V, depending on the layer, so only the mean of many is a prediction. A state's shares are as the DFT code divides it among the atoms, and another division would give other shares.", "zero_of_the_shifts": "The blank only adds HfO₂ to HfO₂, which should shift nothing, yet its vacuum step lies 0.21 ± 0.05 V from that of the stack with no layer, for an unknown cause. So the zero of these shifts is unsure by about that much, and those from the blank were mostly more negative than the measured ones. This layer's mean shift is negative from the blank and positive from the stack with no layer, so the calculation doesn't show which way it moves a threshold.", "threshold_shift_of_all_cells_V": {"mean": -0.165, "standard_error": 0.078, "cells": 126, "mean_from_the_stack_with_no_layer": 0.047}, "r2SCAN": {"vacuum_step_hafnia_less_silica_eV": -1.17, "slab_gap_eV": 3.367, "highest_filled_state_shares": {"O": 0.94, "Si": 0.0, "Hf": 0.05, "W": 0.0, "Ta": 0.0}, "lowest_empty_state_shares": {"O": 0.4, "Si": 0.0, "Hf": 0.1, "W": 0.49, "Ta": 0.01}, "threshold_shift_V": -0.241, "largest_force_left_eV_per_angstrom": 0.12, "dopants": {"Ta": {"effective_coordination_number": 4.81, "oxygen_bond_angstrom": 1.9, "share_of_its_oxygens_on_Si": 0.1, "share_of_its_oxygens_on_Hf": 0.8}, "W": {"effective_coordination_number": 4.28, "oxygen_bond_angstrom": 1.807, "share_of_its_oxygens_on_Si": 0.0, "share_of_its_oxygens_on_Hf": 0.89}}, "Si_O_Si_bridges": 45, "oxygens_on_one_Si": 6, "O_O_bonds": 0}, "structure_from_the_learned_potentials": {"cell_angstrom": [10.5, 10.5, 29.0], "elements": "O Si O Si O O Si Si O Si O Si O O O O Si O O O O Si Si O O O Si O O O O O Si O O O O Si O O O O Si O O Si Si Si O O O Si O O Si O O O O O O Si Si O O O O O Si Si Si Si O Hf O O Hf O O O Hf Hf O O O Hf O Hf O Hf O O Hf O O O O Hf O O O O O Hf Hf O O Hf Hf O O Hf Hf O Hf O O Hf O O O O O O O O Hf O Hf O Hf O O O O O O Hf O O O Hf Hf Hf O W O O O O O Ta Ta O O O O W O", "tags": "001110000111110001010111100110010101011101101011111100110110000000000011112222222112121111212222121111112121222222222121111222211122121211112111111111111111111", "positions_angstrom": [[10.264, 2.8, 5.634], [2.263, 7.018, 7.178], [4.462, 7.589, 13.049], [6.623, 1.242, 13.395], [3.863, 9.029, 9.974], [3.798, 2.827, 8.423], [10.419, 5.594, 7.673], [8.931, 3.667, 6.142], [3.517, 6.931, 6.175], [5.949, 8.111, 12.59], [6.309, 2.942, 9.669], [4.728, 2.541, 9.796], [7.386, 4.369, 16.015], [1.731, 2.954, 11.664], [2.628, 7.058, 8.758], [5.298, 7.05, 7.999], [6.586, 6.3, 8.591], [7.929, 0.357, 13.722], [7.691, 7.498, 8.656], [8.864, 6.554, 10.776], [1.378, 5.684, 6.995], [1.315, 1.389, 11.985], [3.626, 0.828, 13.399], [8.902, 2.532, 10.062], [0.374, 0.566, 10.961], [4.754, 1.205, 6.482], [3.985, 2.627, 6.818], [6.01, 9.13, 11.235], [2.682, 0.516, 12.082], [5.816, 10.239, 8.452], [1.142, 0.468, 6.264], [6.673, 8.625, 13.932], [9.658, 3.0, 8.704], [3.368, 8.285, 15.982], [2.437, 2.69, 6.27], [3.187, 5.004, 12.974], [10.167, 6.987, 8.45], [7.47, 5.832, 11.242], [4.172, 3.461, 11.018], [5.186, 0.448, 13.201], [7.506, 3.908, 5.356], [1.408, 8.534, 10.739], [5.178, 9.952, 10.017], [3.308, 9.922, 7.574], [2.443, 3.265, 18.219], [5.055, 7.336, 6.411], [0.44, 9.679, 10.123], [9.068, 7.544, 9.493], [6.36, 5.764, 10.065], [6.998, 1.906, 11.96], [9.454, 9.03, 9.993], [3.197, 6.624, 12.68], [1.452, 8.335, 6.67], [1.031, 9.946, 8.67], [2.767, 7.875, 10.119], [4.712, 0.989, 10.31], [5.306, 8.948, 6.188], [3.156, 6.663, 11.084], [6.8, 6.742, 12.355], [5.923, 6.235, 5.546], [10.247, 4.506, 8.856], [1.723, 9.815, 7.249], [6.281, 4.722, 6.117], [6.855, 5.044, 7.607], [4.933, 3.802, 6.189], [8.547, 2.899, 7.525], [9.44, 5.187, 6.452], [0.447, 2.175, 8.119], [0.943, 2.064, 6.549], [4.836, 10.209, 7.146], [3.164, 3.524, 12.279], [7.487, 2.904, 10.808], [8.576, 6.394, 14.829], [8.246, 9.302, 14.84], [0.662, 6.429, 23.581], [0.657, 8.87, 23.642], [9.412, 2.482, 23.219], [2.408, 6.478, 21.622], [4.158, 6.428, 23.579], [2.409, 1.23, 21.638], [2.408, 7.724, 23.211], [4.278, 3.976, 18.28], [2.872, 10.463, 14.526], [9.408, 9.203, 21.829], [7.552, 7.932, 19.441], [5.911, 2.482, 23.22], [4.197, 0.211, 19.987], [5.83, 1.492, 19.601], [5.759, 2.562, 17.699], [0.421, 3.842, 18.137], [5.906, 6.482, 21.621], [0.526, 2.476, 19.614], [0.661, 5.065, 22.104], [2.409, 3.948, 21.822], [7.66, 8.871, 23.644], [0.659, 3.627, 23.638], [7.492, 0.113, 19.691], [9.409, 7.726, 23.212], [7.41, 2.653, 19.961], [4.719, 7.921, 18.506], [3.426, 5.652, 17.238], [0.954, 10.412, 20.052], [2.29, 0.402, 17.94], [9.323, 6.571, 19.558], [4.159, 10.317, 22.12], [9.665, 0.272, 18.265], [9.412, 6.478, 21.625], [0.024, 6.598, 14.198], [7.66, 10.318, 22.122], [5.911, 3.953, 21.825], [7.66, 1.185, 23.597], [2.41, 2.48, 23.22], [0.659, 10.317, 22.121], [9.413, 3.948, 21.82], [7.662, 5.065, 22.101], [0.662, 1.183, 23.597], [4.157, 8.869, 23.64], [8.18, 9.38, 18.163], [4.16, 1.183, 23.595], [0.867, 3.545, 16.132], [4.502, 5.285, 19.76], [0.55, 9.698, 16.339], [9.264, 5.678, 17.578], [5.91, 9.207, 21.832], [7.663, 3.627, 23.635], [5.91, 1.234, 21.638], [5.908, 7.725, 23.211], [7.868, 8.055, 16.586], [7.408, 2.273, 16.333], [7.663, 0.174, 16.514], [4.159, 5.064, 22.103], [2.408, 9.203, 21.829], [7.684, 5.425, 19.977], [9.41, 1.229, 21.639], [1.934, 8.007, 18.441], [7.657, 6.43, 23.575], [10.076, 8.637, 14.073], [2.502, 1.52, 19.577], [0.34, 5.258, 19.653], [9.902, 8.294, 18.645], [4.158, 3.626, 23.636], [9.087, 1.757, 19.582], [1.641, 8.941, 14.921], [6.062, 6.593, 19.534], [3.528, 2.483, 13.498], [3.338, 7.414, 17.515], [9.124, 2.89, 17.841], [0.984, 7.003, 15.755], [7.756, 4.301, 11.611], [0.617, 1.526, 13.457], [8.991, 2.537, 15.066], [0.849, 9.734, 18.252], [0.117, 3.044, 14.53], [0.056, 4.647, 13.608], [6.341, 6.057, 17.553], [4.224, 2.716, 19.845], [6.35, 2.176, 14.69], [7.875, 6.004, 16.485], [1.89, 7.318, 13.37]]}, "structure_after_r2SCAN": {"cell_angstrom": [10.5, 10.5, 29.0], "elements": "O Si O Si O O Si Si O Si O Si O O O O Si O O O O Si Si O O O Si O O O O O Si O O O O Si O O O O Si O O Si Si Si O O O Si O O Si O O O O O O Si Si O O O O O Si Si Si Si O Hf O O Hf O O O Hf Hf O O O Hf O Hf O Hf O O Hf O O O O Hf O O O O O Hf Hf O O Hf Hf O O Hf Hf O Hf O O Hf O O O O O O O O Hf O Hf O Hf O O O O O O Hf O O O Hf Hf Hf O W O O O O O Ta Ta O O O O W O", "tags": "001110000111110001010111100110010101011101101011111100110110000000000011112222222112121111212222121111112121222222222121111222211122121211112111111111111111111", "positions_angstrom": [[10.264, 2.8, 5.634], [2.263, 7.018, 7.178], [4.527, 7.61, 13.055], [6.748, 1.258, 13.44], [3.888, 9.024, 9.972], [3.798, 2.827, 8.423], [10.419, 5.594, 7.673], [8.931, 3.667, 6.142], [3.517, 6.931, 6.175], [6.013, 8.135, 12.602], [6.33, 2.926, 9.684], [4.741, 2.544, 9.795], [7.586, 4.425, 16.005], [1.792, 2.944, 11.732], [2.628, 7.058, 8.758], [5.298, 7.05, 7.999], [6.586, 6.3, 8.591], [8.036, 0.339, 13.748], [7.691, 7.498, 8.656], [8.875, 6.554, 10.763], [1.378, 5.684, 6.995], [1.407, 1.363, 12.042], [3.739, 0.863, 13.449], [8.92, 2.526, 10.063], [0.468, 0.549, 11.0], [4.754, 1.205, 6.482], [3.985, 2.627, 6.818], [6.042, 9.154, 11.241], [2.795, 0.521, 12.137], [5.816, 10.239, 8.452], [1.142, 0.468, 6.264], [6.751, 8.639, 13.938], [9.658, 3.0, 8.704], [3.507, 8.325, 15.991], [2.437, 2.69, 6.27], [3.271, 5.024, 12.984], [10.167, 6.987, 8.45], [7.488, 5.835, 11.238], [4.201, 3.477, 11.009], [5.298, 0.488, 13.257], [7.506, 3.908, 5.356], [1.437, 8.521, 10.739], [5.194, 9.958, 10.022], [3.308, 9.922, 7.574], [2.653, 3.359, 18.286], [5.055, 7.336, 6.411], [0.472, 9.674, 10.137], [9.073, 7.551, 9.491], [6.37, 5.768, 10.067], [7.079, 1.896, 11.983], [9.48, 9.03, 10.006], [3.269, 6.644, 12.689], [1.452, 8.335, 6.67], [1.031, 9.946, 8.67], [2.796, 7.868, 10.122], [4.72, 0.993, 10.31], [5.306, 8.948, 6.188], [3.204, 6.666, 11.091], [6.835, 6.749, 12.354], [5.923, 6.235, 5.546], [10.247, 4.506, 8.856], [1.723, 9.815, 7.249], [6.281, 4.722, 6.117], [6.855, 5.044, 7.607], [4.933, 3.802, 6.189], [8.547, 2.899, 7.525], [9.44, 5.187, 6.452], [0.447, 2.175, 8.119], [0.943, 2.064, 6.549], [4.836, 10.209, 7.146], [3.235, 3.539, 12.299], [7.512, 2.898, 10.819], [8.694, 6.528, 14.885], [8.34, 9.283, 14.872], [0.878, 6.543, 23.638], [0.873, 8.985, 23.7], [9.628, 2.597, 23.277], [2.624, 6.592, 21.68], [4.374, 6.542, 23.637], [2.625, 1.345, 21.696], [2.624, 7.838, 23.269], [4.488, 4.085, 18.351], [3.004, 10.516, 14.591], [9.624, 9.317, 21.886], [7.749, 8.029, 19.509], [6.127, 2.597, 23.277], [4.409, 0.323, 20.043], [6.05, 1.601, 19.657], [5.983, 2.664, 17.758], [0.627, 3.916, 18.19], [6.122, 6.596, 21.679], [0.726, 2.581, 19.673], [0.877, 5.18, 22.161], [2.625, 4.063, 21.88], [7.876, 8.985, 23.702], [0.876, 3.742, 23.696], [7.704, 0.213, 19.717], [9.625, 7.841, 23.27], [7.636, 2.741, 20.04], [4.961, 8.016, 18.482], [3.584, 5.739, 17.317], [1.148, 10.508, 20.106], [2.486, 0.497, 17.99], [9.523, 6.658, 19.612], [4.375, 10.432, 22.178], [9.866, 0.347, 18.297], [9.628, 6.593, 21.683], [0.136, 6.637, 14.239], [7.876, 10.433, 22.18], [6.127, 4.068, 21.882], [7.876, 1.3, 23.654], [2.626, 2.595, 23.278], [0.875, 10.432, 22.178], [9.629, 4.063, 21.878], [7.879, 5.179, 22.159], [0.879, 1.298, 23.654], [4.373, 8.983, 23.698], [8.377, 9.451, 18.204], [4.376, 1.297, 23.653], [1.045, 3.532, 16.186], [4.697, 5.398, 19.837], [0.741, 9.748, 16.399], [9.42, 5.747, 17.623], [6.126, 9.321, 21.89], [7.879, 3.742, 23.692], [6.126, 1.349, 21.696], [6.124, 7.839, 23.269], [7.941, 8.102, 16.664], [7.597, 2.314, 16.375], [7.869, 0.218, 16.529], [4.375, 5.179, 22.161], [2.624, 9.318, 21.887], [7.884, 5.533, 20.039], [9.626, 1.344, 21.697], [2.144, 8.11, 18.511], [7.874, 6.545, 23.632], [10.21, 8.694, 14.131], [2.717, 1.615, 19.626], [0.54, 5.356, 19.69], [10.088, 8.369, 18.674], [4.375, 3.74, 23.694], [9.299, 1.83, 19.626], [1.758, 8.988, 14.95], [6.261, 6.7, 19.604], [3.636, 2.518, 13.522], [3.532, 7.507, 17.556], [9.318, 2.957, 17.894], [1.105, 7.042, 15.785], [7.773, 4.304, 11.606], [0.723, 1.473, 13.516], [9.17, 2.56, 15.11], [1.047, 9.822, 18.304], [0.301, 3.043, 14.583], [0.174, 4.668, 13.709], [6.516, 6.02, 17.66], [4.441, 2.824, 19.901], [6.528, 2.212, 14.731], [8.015, 6.048, 16.55], [1.975, 7.351, 13.378]]}, "run_times": ["melt and quench of 2 cells with the learned potential PET-MAD, 64 runs (159 atoms): 2,509 to 5,052 s each on 4 vCPUs (AMD EPYC, Intel Xeon).", "r²SCAN relaxation, 128 runs (159 atoms): 104 to 680 s each on 16 vCPUs (AMD EPYC, Intel Xeon).", "HSE06 single point, 4 runs (159 atoms): 399 to 726 s each on 16 vCPUs (AMD EPYC)."]}